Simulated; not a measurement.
{"formula": "CuAl2(SeO3)4", "space_group": "P2_1/c", "property": "refractive index and optical absorption", "method": {"name": "r²SCAN+rVV10 by independent particles, moved to HSE06's gap, without excitons, local fields, phonons or spin–orbit coupling", "program": "dft", "known_error": "We have no test on magnets, and in our tests on 54 other crystals with direct gaps over 1.2 eV, it missed the refractive index measured below the gap by 3% on average."}, "notes": ["The onsets share the error of HSE06's gap. In our tests on nine magnetic oxides of copper, HSE06's gap was always wider than the measured one, by 1.4 eV on average.", "The remaining notes are on the crystal's structure and ground state.", "r²SCAN binds monovalent Cu in oxides too weakly against divalent Cu and the metal, by about 0.1 eV for each Cu atom in our test against measurement. So it makes Cu₂O unstable against CuO and Cu, though the real one is stable.", "Without a U, the gap in r²SCAN+rVV10 of a compound with moments on an open d shell can be several times too narrow.", "r²SCAN+rVV10 can choose the wrong magnetic order, or give one to a crystal that really has none."], "caution": "Some of these results are doubtful; see the notes after them.", "values": {"refractive_index_at_long_wavelengths": 1.79, "electronic_permittivity": 3.21, "refractive_index_at_589_nm": 1.82, "refractive_index_at_589_nm_by_polarisation": {"along b": 1.8, "along c": 1.82, "perpendicular to the bc plane": 1.83}, "birefringence_at_long_wavelengths": 0.033, "birefringence_at_589_nm": 0.038, "abbe_number": 46, "onset_of_direct_absorption_at_1_per_μm_eV": 4.2, "onset_above_band_gap_eV": 0.18, "onset_of_direct_absorption_at_10_per_μm_eV": 5.57, "direct_absorption_at_589_nm_per_μm": 0, "efficiency_of_an_ideal_solar_cell_0.5_μm_thick_by_direct_absorption_percent": 0.0}, "structure": {"cell": {"a": 16.631, "b": 4.501, "c": 14.659, "beta": 115.49}, "sites": [["Cu", "2a", 0, 0, 0], ["Cu", "2b", 0.5, 0, 0], ["Al", "4e", 0.0771, 0.0866, 0.728], ["Al", "4e", 0.4215, 0.6077, 0.1537], ["Se", "4e", 0.1075, 0.6115, 0.9012], ["Se", "4e", 0.1812, 0.5742, 0.6643], ["Se", "4e", 0.3184, 0.1, 0.9886], ["Se", "4e", 0.3935, 0.1355, 0.2977], ["O", "4e", 0.0089, 0.744, 0.3962], ["O", "4e", 0.0398, 0.1081, 0.2981], ["O", "4e", 0.0946, 0.6958, 0.1472], ["O", "4e", 0.1285, 0.0819, 0.0475], ["O", "4e", 0.1414, 0.6187, 0.3472], ["O", "4e", 0.1745, 0.1886, 0.2446], ["O", "4e", 0.3224, 0.6768, 0.5703], ["O", "4e", 0.3572, 0.0931, 0.7111], ["O", "4e", 0.3694, 0.5573, 0.4213], ["O", "4e", 0.4074, 0.1846, 0.5598], ["O", "4e", 0.4589, 0.5822, 0.7568], ["O", "4e", 0.4934, 0.2242, 0.8871]], "relaxed_in": "r²SCAN+rVV10", "starting_structure": "a guess, made by putting other elements into another crystal's structure, and relaxing or resizing it with learned potentials"}, "ground_state": {"method": "r²SCAN+rVV10", "program": "dft", "energy_above_hull_meV_per_atom": 5, "magnetic_order": "antiferromagnetic", "kind_of_order_is_decided_in_this_method": false}, "notes_on_the_results": {"notes": ["Every transition is moved up by 2.25 eV, which makes the least direct gap 4.03 eV, as in HSE06. That is also its band gap.", "The transition across r²SCAN+rVV10's least direct gap, at Γ, is forbidden or nearly so: its Kane energy 2|p|²/m is under 0.01 eV. The first transition at that point whose mean Kane energy is 1 eV or more lies 2.95 eV higher.", "Some polarisation reaches 1 per μm at 4.03 eV, and each has done so by 4.20 eV. But they don't all reach it at once until 5.37 eV.", "Up to 11 eV, the mean ε₂, smoothed by 0.1 eV, has peaks of 0.62 at 5.6 eV, 2.8 at 8.0 eV and 3.7 at 9.0 eV.", "The shift exceeds the gap that it corrects, so the strength of the absorption near the edge is uncertain. Where that absorption is strong, the index is uncertain too, even at long wavelengths. In a magnet one shift for all transitions is crude, and those within an ion's own shell, which colour many such crystals, are missing. Local fields would lower the index and the absorption most for light polarised perpendicular to its layers. In our tests on four layered semiconductors, that index less the one within the layers was 0.2 to 0.6 too high, so a large birefringence may be half the real one, and a small one many times too small or of the wrong sign.", "The remaining notes are on the crystal's structure and ground state.", "The magnetic order is undecided, since the lowest states are too close to rank with confidence.", "The gap depends on the order: in r²SCAN+rVV10 and on the same k-points, another state, with a net moment of 1.0 μB per formula unit, has a gap that is 0.15 eV narrower."]}, "run_times": {"this_property": ["HSE06 single point with band energies (76 atoms, 4 k-points, bands at 2 k-points, spin-polarised): 2.9 min on 32 vCPUs (Intel Xeon).", "r²SCAN+rVV10 single point with independent-particle optics (76 atoms, 48 k-points, 538 bands, k·p interpolation between the k-points, spin-polarised): 4.8 min on 16 vCPUs (AMD EPYC).", "r²SCAN+rVV10 single point with independent-particle optics (76 atoms, 48 k-points, 1 k-point for the optics, 105 empty bands, spin-polarised): 7.6 min on 16 vCPUs (AMD EPYC).", "Together these used 4.8 vCPU-hours."]}}